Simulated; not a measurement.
{"formula": "ZrNi", "space_group": "Cmcm", "property": "a structure, formation energy and energy above competing phases from up to four learned potentials", "method": {"name": "a look by learned potentials, starting from the crystal as relaxed in r²SCAN", "program": "UPET 0.3.1; MACE 0.3.16; ASE 3.30", "run_in": "the learned potential PET-OMATPES", "as_run": ["Learned potentials relaxed the crystal again, with its symmetry kept, so the structure and all values here come from their relaxations and not from DFT's. They give no moments and no gap. This is PET-OMATPES's structure."], "in_general": "Up to four learned potentials, and not DFT, relax the crystal, its elements and its likeliest competing phases: PET-MAD 1.6 and PET-OMATPES, which learned r²SCAN, and PET-OMat and MACE-MPA-0, which learned PBE. The first that suits it gives the values. None has dispersion or tells magnetic orders apart. For nine in ten dense, nonmagnetic crystals, volume was within 1% of r²SCAN's, and energy above competing phases within 25 meV per atom. ASE relaxes each structure, and our own scripts compare their energies. A gas is taken as a solid, with a fixed correction to r²SCAN's gas in the potentials that learned that functional."}, "notes": ["potential | learned from | space group | volume (Å³ per atom) | formation energy (eV per atom) | height above the lowest mixture (meV per atom)", "Fixed settings of the potentials' relaxations of a crystal and its competing phases, unless a run says otherwise: BFGS moves the atoms and the cell together, in steps of up to 0.15 Å, until the forces are under 0.003 eV/Å or ten energies in a row lie within 0.04 meV per atom. It stops after 300 steps, or fewer in a cell of over 20 atoms, and has then settled only if its energy moved by under 2 meV per atom in the last fifth of those steps."], "caution": "Some of these results are doubtful; see the notes after them.", "structure": {"cell": {"a": 3.266, "b": 10.022, "c": 4.044}, "sites": [["Zr", "4c", 0, 0.1381, 0.25], ["Ni", "4c", 0, 0.4169, 0.25]], "relaxed_in": "r²SCAN", "starting_structure": "a measured one from the Crystallography Open Database"}, "values": {"volume_in_a_learned_potential_at_its_own_relaxed_structure_in_Å³_per_atom": 16.55, "formation_energy_in_a_learned_potential_at_its_own_relaxed_structures_in_eV_per_atom": -0.457, "energy_above_competing_phases_in_a_learned_potential_at_its_own_relaxed_structures_in_meV_per_atom": -62}, "notes_on_the_results": {"notes": ["Learned potentials relaxed the crystal again, with its symmetry kept, so the structure and all values here come from their relaxations and not from DFT's. They give no moments and no gap. This is PET-OMATPES's structure.", "Relaxed ZrNi: space group Cmcm, 4 atoms in the primitive cell, 16.55 Å³ per atom, 7.52 g/cm³", "{\"group\": \"Cmcm\", \"cell\": {\"a\": 3.265, \"b\": 10.067, \"c\": 4.027}, \"sites\": [[\"Zr\", \"4c\", 0, 0.138, 0.25], [\"Ni\", \"4c\", 0, 0.4174, 0.25]]}", "Neighbours: Zr has 7 Ni (4 at 2.65, 2 at 2.76 and 1 at 2.81 Å) and 8 Zr (2 at 3.27, 2 at 3.43 and 4 at 3.44 Å). Ni has 2 Ni at 2.61 Å and 7 Zr (4 at 2.65, 2 at 2.76 and 1 at 2.81 Å).", "PET-OMATPES | r²SCAN | Cmcm | 16.55 | −0.457 | −62", "PET-OMat | PBE | Cmcm | 16.69 | −0.476 | −57", "MACE-MPA-0 | PBE | Cmcm | 16.84 | −0.454 | −40", "Each potential's energies are on its own scale. It relaxed the elements too, and the listed phases that were likeliest to compete: 11 compounds of other formulas. In PET-OMATPES the energy above these competing phases is −62 meV per atom, which is the height above the mixture.", "PET-MAD is left out, since it learned from calculations without spin. Given the above, the following numbers count as no result, and can be far off. PET-MAD gave a volume of 16.62 Å³ per atom, a formation energy of −0.521 eV per atom and a height of −66 meV per atom above the lowest mixture.", "In each potential, the lowest mixture is 65% Zr₇Ni₁₀ (from the Materials Project, space group Cmce) and 35% Zr₂Ni (from the Materials Project, space group I4/mcm), by atoms.", "Relaxing the crystal took 16 steps in PET-OMATPES (from PET-OMat's result), 11 steps in PET-OMat and 13 steps in MACE-MPA-0."]}, "run_times": {"this_calculation": ["The learned potentials MACE-MPA-0, PET-MAD, PET-OMat and PET-OMATPES, relaxation in each, 17 runs: from 21 s (6 atoms) to 83 s (68 atoms) on 4 vCPUs, summing to 9.3 min."]}}